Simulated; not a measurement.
{"formula": "Be4B", "space_group": "P4/nmm", "property": "relaxed structure and ground state", "method": {"name": "optB86b-vdW", "program": "VASP 6.6.1", "in_general": "The crystal is relaxed with density functional theory in VASP, a plane-wave PAW code, using optB86b-vdW, a nonlocal van der Waals functional, with spin. DFT starts from a learned potential's guess (PET-MAD or PET-OMat) where that lies near the starting structure, and from the starting structure too where the guess goes far. A few collinear magnetic orders are tried wherever a moment survives, and the relaxation keeps the starting symmetry unless such an order lowers it. All this is at 0 K, for perfectly ordered crystals, without zero-point energy, spin–orbit coupling or a Hubbard U. VASP gives the energies, forces and stresses, and our own optimiser moves the atoms and the cell, with the stress corrected for the finite cutoff."}, "structure": {"origin_choice": 2, "cell": {"a": 3.344, "c": 7.011}, "sites": [["Be", "2a", 0.75, 0.25, 0], ["Be", "2c", 0.25, 0.25, 0.4813], ["Be", "4f", 0.75, 0.25, 0.3045], ["B", "2c", 0.25, 0.25, 0.1687]], "relaxed_in": "optB86b-vdW", "starting_structure": "a measured one from the Crystallography Open Database", "before_relaxation": {"space_group": "P4/nmm", "origin_choice": 2, "cell": {"a": 3.369, "c": 7.05}, "sites": [["Be", "2a", 0.75, 0.25, 0], ["Be", "2c", 0.25, 0.25, 0.481], ["Be", "4f", 0.75, 0.25, 0.304], ["B", "2c", 0.25, 0.25, 0.169]]}}, "values": {"volume_Å3_per_atom": 7.84, "density_g_per_cm3": 1.99, "formation_energy_eV_per_atom": -0.027, "band_gap_eV": 0.0, "magnetic_order": "none"}, "measured": ["Measured at an unlisted temperature: a = 3.369 Å and c = 7.050 Å (Becher and Schäfer, Zeitschrift für anorganische und allgemeine Chemie, 1962; COD 1511458). The relaxed volume is 2.0% smaller. In the measured cell, the relaxed fractional coordinates put every atom within 0.01 Å of its measured place."], "notes_on_the_results": {"notes": ["Relaxed Be₄B: space group P4/nmm, 10 atoms in the primitive cell, 7.84 Å³ per atom, 1.99 g/cm³", "Neighbours: Be1 has 4 B at 2.05 Å and 6 Be (2 at 2.13 and 4 at 2.36 Å) [BeB₄ tetrahedron]. Be2 has 12 Be (4 at 2.08, 4 at 2.25 and 4 at 2.38 Å) and 1 B at 2.19 Å. Be3 has 2 B at 1.92 Å and 9 Be at 2.08 to 2.36 Å. B has 9 Be (4 at 1.92, 4 at 2.05 and 1 at 2.19 Å).", "Formation energy: −0.027 eV per atom, from hcp Be (space group P6_3/mmc) and α-rhombohedral B (space group R-3m).", "Magnetism: no moments survive from a start with parallel spins.", "Band gap (optB86b-vdW): none, so it is a metal. The density of states at the Fermi level, averaged over about 0.1 eV, is 0.09 per eV per atom."]}, "run_times": {"this_calculation": ["VASP, optB86b-vdW single point, 2 runs (10 atoms): 23 s (64 k-points, spin-polarised, light settings) and 29 s (576 k-points) on 16 vCPUs (AMD EPYC).", "The learned potential PET-OMat, finite-difference Hessian to precondition DFT's relaxation, 2 runs (10 atoms): 11 to 12 s each on 4 vCPUs (AMD EPYC).", "VASP, optB86b-vdW relaxation, 2 runs (10 atoms, 3 steps): 38 s (294 k-points) and 1.7 min (576 k-points) on 16 vCPUs.", "VASP, optB86b-vdW single point with band energies (10 atoms, 576 k-points, bands at 148 k-points): 49 s on 16 vCPUs (AMD EPYC).", "Together these used 66 vCPU-minutes."]}}